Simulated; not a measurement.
{"formula": "LaCoAl5", "space_group": "P4/mmm", "property": "relaxed structure and formation energy", "method": {"name": "r²SCAN", "program": "dft", "known_error": "On alloys and other crystals with few anions or none in our tests, it missed measured formation enthalpies by 0.05 eV per atom and volumes by 1.5% on average. Its competing phases and elements may have used any of our builds. Put on one zero, their energies agreed within 0.13 meV per atom in nine of ten, but about one magnetic run in fifty ended in another state."}, "notes": ["A learned potential took the relaxation's first steps, and DFT finished it. No distortion of lower symmetry was looked for, except any that an order of spins or orbitals brings, so the crystal may be unstable against one.", "The hull is built from a list of measured and predicted phases of these elements, in the same method. Most of those were relaxed by a learned potential and then loosely by DFT, which in a few left the potential's cell as it was.", "In our tests the cohesive energies of 22 transition metals missed by 0.4 eV per atom on average, and a compound carries its elements' errors in proportion.", "The states at the Fermi level are averaged over about 0.1 eV.", "A label such as Al1 counts that element's sites, in the structure's order.", "The formation energy is relative to double hcp La, ferromagnetic fcc Co (lower in r²SCAN than its usual form) and fcc Al.", "Our list of phases has no other structure of this formula, so none was compared.", "r²SCAN puts the magnetic metals Cr, Fe and Co too low in energy beside many of their compounds, so one that has been made can seem unstable, most of all where that element is among its competing phases. In our tests, the formation energies of CoSb, Co₂P, Zr₂Co, HfCo₂, FeGe, FeSi and Cr₃Si lay about 0.1 to 0.2 eV per atom above measured ones, but those of Pt's alloys with Cr or Fe (CrPt₃, FePt, FePt₃ and Fe₃Pt) lay about as far below."], "structure": {"cell": {"a": 4.279, "c": 7.056}, "sites": [["La", "1a", 0, 0, 0], ["Co", "1b", 0, 0, 0.5], ["Al", "1c", 0.5, 0.5, 0], ["Al", "4i", 0, 0.5, 0.3187]], "relaxed_in": "r²SCAN", "before_relaxation": {"source": "a calculated one from the Alexandria database", "space_group": "P4/mmm", "cell": {"a": 4.293, "c": 7.087}, "sites": [["La", "1a", 0, 0, 0], ["Co", "1b", 0, 0, 0.5], ["Al", "1c", 0.5, 0.5, 0], ["Al", "4i", 0, 0.5, 0.3174]]}}, "values": {"formation_energy_eV_per_atom": -0.344, "energy_above_hull_meV_per_atom": 120, "cohesive_energy_eV_per_atom": 4.15, "band_gap_eV": 0.0, "states_at_fermi_level_per_eV_per_atom": 0.26, "unenhanced_sommerfeld_coefficient_mJ_per_K2_per_mol_of_atoms": 0.62, "density_g_per_cm3": 4.28, "volume_Å3_per_atom": 18.45, "magnetic_order": "none", "dimensions_of_bonding": 3, "is_polar": false, "nearest_neighbours_Å": {"Co–Al": 2.49, "La–Al": 3.03}, "neighbours": {"La": "12 Al (4 at 3.03 and 8 at 3.10 Å)", "Co": "8 Al at 2.49 Å [cube]", "Al1": "4 La at 3.03 Å and 8 Al at 3.10 Å [cuboctahedron]", "Al2": "2 Co at 2.49 Å, 7 Al (1 at 2.56, 4 at 3.03 and 2 at 3.10 Å) and 2 La at 3.10 Å"}, "shortest_distances_of_other_pairs_Å": {"La–Co": 3.53}, "lowest_mixture_of_other_formulas": [{"formula": "LaCo2Al9", "space_group": "P6/mmm", "share_of_atoms": 0.429, "formation_energy_eV_per_atom": -0.418, "structure_is_from": "Alexandria"}, {"formula": "LaCoAl4", "space_group": "Pmma", "share_of_atoms": 0.429, "formation_energy_eV_per_atom": -0.503, "structure_is_from": "the Materials Project"}, {"formula": "LaAl3", "space_group": "P6_3/mmc", "share_of_atoms": 0.143, "formation_energy_eV_per_atom": -0.481, "structure_is_from": "the Materials Project"}], "energy_above_that_mixture_meV_per_atom": 120}, "notes_on_the_results": {"notes": ["The relaxed crystal is itself among the listed phases, one built by analogy with a form of LaCoIn₅.", "No lower state came from starting with parallel or opposed spins."]}, "run_times": {"relaxation_and_ground_state": ["The learned potential PET-OMat, first guess at the structure, which DFT may not use (7 atoms): 7 s on 4 vCPUs (AMD EPYC).", "r²SCAN single point, 9 runs: from 4 s (7 atoms, 256 k-points, light settings) to 28 s (14 atoms, 128 k-points, spin-polarised, light settings) on 4 vCPUs, summing to 1.8 min.", "r²SCAN relaxation (7 atoms, 294 k-points, 5 steps): 11 s on 4 vCPUs (AMD EPYC).", "r²SCAN relaxation (7 atoms, 640 k-points, 3 steps): 6 s on 16 vCPUs (Intel Xeon).", "r²SCAN single point with band energies (7 atoms, 384 k-points, bands at 160 k-points): 20 s on 4 vCPUs (Intel Xeon).", "Together these used 11 vCPU-minutes."]}}